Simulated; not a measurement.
{"formula": "CaLa2Sn5", "space_group": "Cmcm", "property": "optical response and colour of a metal", "method": {"name": "r²SCAN", "program": "dft", "known_error": "In our tests on 21 metals, its reflectance near 633 nm missed the measured one by 4 percentage points in the median, but by 19 to 28 in copper, TiN and AuAl₂, and in an earlier test by 38 in VN."}, "notes": ["The spectrum is that of independent particles, without local fields or spin–orbit coupling. The free electrons' damping isn't calculated, but taken as 0.1 eV. The transitions between bands are smeared by 0.1 eV, and their lifetimes, which would smooth peaks and dips, are left out.", "A reflectance is a flat surface's at normal incidence, and the colour is that of its mirror reflection in daylight. They and ε are means over polarisations. The film is free-standing and has that mean ε, and the sunlight is AM1.5G. The sphere is far smaller than the wavelength, and a value for a range is a mean over photon energy.", "r²SCAN misplaces the f levels of La, so the transitions from or to them are unreliable.", "The lowest plasmon is taken as the first energy at which ε₁ rises through zero with an ε₂ under 2, or under 5 if that zero is sharp. The strongest peak of energy loss can lie far higher. Over 8 eV ε₁ often grazes zero, so the plasmon can be many eV wide, and another zero could have counted. Its energy hasn't been tested against measurement."], "values": {"unscreened_plasma_energy_of_free_electrons_eV": 2.27, "polarisation_of_plasmon_and_onset": "none, as they are those of the mean ε", "lowest_plasmon_eV": 13.01, "interband_onset_eV": null, "reflectance_percent": {"450 nm": 54, "550 nm": 57, "633 nm": 60, "650 nm": 60}, "permittivity_at_633_nm": {"ε1": -3.0, "ε2": 26}, "interband_ε2": {"0.5 eV": 52, "0.75 eV": 41, "1 eV": 35, "1.25 eV": 32, "1.5 eV": 33, "2 eV": 25, "3 eV": 16, "5 eV": 7.5}, "plasmonic_quality_−ε1/ε2_at_633_nm": 0.12, "colour_CIELAB": {"L*": 80, "a*": 1, "b*": 3, "C*": 3}, "sunlight_absorbed_by_an_opaque_piece_percent": 41, "daylight_through_a_10_nm_film_percent": 20, "width_of_hyperbolic_range_eV": 0.0, "absorption_of_a_small_sphere_in_water_um2_per_um3": {"400 to 700 nm": 14, "700 to 1350 nm": 4.0}, "mean_interband_ε2_from_800_to_2500_nm": 37}, "structure": {"cell": {"a": 10.365, "b": 8.498, "c": 10.437}, "sites": [["Ca", "4c", 0, 0.1348, 0.25], ["La", "8e", 0.2962, 0, 0], ["Sn", "4c", 0, 0.5283, 0.25], ["Sn", "8f", 0, 0.1852, 0.5453], ["Sn", "8g", 0.2071, 0.7836, 0.25]], "relaxed_in": "r²SCAN", "starting_structure": "a guess, made by putting other elements into another crystal's structure, and relaxing or resizing it with learned potentials"}, "ground_state": {"method": "r²SCAN", "program": "dft", "energy_above_hull_meV_per_atom": 5, "magnetic_order": "none"}, "notes_on_the_results": {"notes": ["The free electrons' plasma energy is 2.27 eV (2.2 along a, 2.2 along b and 2.3 along c). The mean ε₁ first rises through zero at 0.48 eV, but with an ε₂ of 58 that is too damped to count as a plasmon. The lowest zero that is sharp, or has little loss, is the plasmon at 13.01 eV.", "The mean ε₂ of the transitions between bands is already over 1 at 0.3 eV, the lowest energy that is looked at, so no onset is given. A clear window, in which it stays under 1 just above the plasmon, is looked for only where the plasmon lies under 5 eV.", "At 633 nm, depending on the polarisation, it reflects 63% along a, 60% along b and 56% along c, a contrast of 8 points by the unrounded values.", "The absorption of a small sphere of it in water has no strong, clear peak between 0.5 and 5 eV, but rises to 71 μm² per μm³ by 5 eV. The sphere's plasmon needs ε₁ near −3.5 and a small ε₂.", "From 2.22 eV to 2.79 eV, ε₁ is negative for one polarisation and positive for another, and that is the widest of several such stretches. But to count as hyperbolic it has to be larger in size than ε₂ in both, and no such range is 0.05 eV wide. Within that stretch it comes nearest at 2.64 eV, where ε is −1.5 + 16i along a, −6.9 + 17i along b and 1.1 + 17i along c."]}, "run_times": {"this_property": ["r²SCAN single point with independent-particle optics (16 atoms, 144 k-points, 72-point k-mesh for the optics, 286 bands, k·p interpolation between the k-points): 1.7 min on 16 vCPUs (AMD EPYC)."]}}